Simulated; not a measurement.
{"material": "amorphous Zn₆₇In₂₀Ga₁₃ oxide", "nominal_atomic_percent": {"Ga": 6.0, "In": 9.24, "O": 53.81, "Zn": 30.95}, "how_its_cells_were_made": "The learned potential PET-MAD-S 1.6 cooled 6 melts of about 102 atoms (starting temperature 2800 to 3300 K) at 61 to 73 K/ps, with its pressure corrected to DFT's, to 45% of their starting temperature, and then to 300 K in a few ps. VASP, in r²SCAN+rVV10 without spin, then relaxed each glass's atoms and volume at 0 K. Springs kept the hot anions from pairing. So fast a quench leaves more disorder than a real glass has, and the composition may really crystallise or unmix.", "cells": 6, "density": {"method": "The volume that VASP's r²SCAN+rVV10 gave after the learned potential's quench.", "known_error": "It was 4% from the measured density (root mean square) in 45 oxide glasses and dense films.", "g_per_cm3": 5.79}, "thermal_conductivity": {"method": "Calculated by the harmonic theory of Allen and Feldman, in r²SCAN+rVV10 without spin, by our plane-wave PAW DFT code. That relaxed each cell's atoms again at its volume, to 0.003 eV/Å, and found its force constants by perturbation theory, at 500 eV and Γ. They were interpolated to 4×4×4 wavevectors, with the long-ranged forces of the Born charges. A mode's diffusivity sums its couplings to the others by the heat flux, and we gave that sum's delta function a Gaussian's standard deviation of 0.89 to 0.96 meV, which is four spacings of the lower half of the modes. The modes have Bose–Einstein statistics, and the structure is frozen at every temperature. Anharmonicity, the long free paths of sound waves, any electrons' heat and a film's interfaces are left out.", "known_error": "It usually reads low, and it failed its check on films. For about 55 bulk oxide glasses at room temperature, it gave a median 0.8 of the measured value, and 0.65 to 1.1 for eight in ten. About a quarter of those were measured as diffusivities, which we multiplied by our own heat capacities. For 19 oxide and nitride films the median was 0.8 too, but that range was 0.5 to 1.6, and it predicted the changes between one laboratory's films no better than assuming none. In–Zn and In–Ga–Zn oxides read 0.45 to 0.75, and no oxide of Hf or Zr could be checked. Other temperatures are nearly unchecked, and the cold values can be much lower still, as Si₃N₄'s was at 100 K.", "numerical_tests": "In tests on three to fourteen oxide cells each, other k-points, a higher cutoff or HSE06 moved the value at 300 K by under 2%. Twice the atoms moved Al₂O₃'s by 2%, and SiO₂'s by −1 ± 8%. VASP's force constants, with our own sum, agreed within 3% in two cells.", "at_300_k_w_per_m_k": 0.77, "its_standard_error_over_the_cells": 0.02, "by_cell_at_300_k_w_per_m_k": {"1": 0.775, "2": 0.804, "3": 0.795, "4": 0.8, "5": 0.722, "6": 0.721}, "thermal_diffusivity_at_300_k_mm2_per_s": 0.292, "by_temperature_w_per_m_k": {"100 K": 0.468, "150 K": 0.594, "200 K": 0.676, "250 K": 0.732, "300 K": 0.77, "400 K": 0.815, "500 K": 0.839, "600 K": 0.853}}, "minimum_thermal_conductivity": {"method": "Cahill and Pohl's formula, for comparison, with the speeds of sound from Voigt's averages of VASP's r²SCAN+rVV10 elastic constants. For those a learned potential proposed how the ions follow a strain.", "known_error": "For about 75 oxides and nitrides, the value at 300 K was a median 1.0 times the measured one, and 0.7 to 1.6 for eight in ten. Such cells' Young's moduli average about a fifth under the measured ones, so the speeds are probably a tenth low.", "longitudinal_and_transverse_speeds_km_per_s": [4.99, 2.46], "at_300_k_w_per_m_k": 0.92, "at_high_temperature_w_per_m_k": 1.0}, "thermodynamics": {"method": "Our harmonic sums over the same r²SCAN+rVV10 modes of our DFT code, at constant volume.", "known_error": "They weren't checked against measurements. They leave out anharmonicity, expansion, the glass transition and the configurational entropy.", "heat_capacity_j_per_g_k": {"100 K": 0.216, "150 K": 0.305, "200 K": 0.373, "250 K": 0.421, "300 K": 0.456, "400 K": 0.498, "500 K": 0.522, "600 K": 0.536}, "vibrational_entropy_at_300_k_j_per_k_and_mole_of_atoms": 23.1, "zero_point_energy_mev_per_atom": 59.5}, "vibrations": {"method": "Our sums over the same harmonic r²SCAN+rVV10 modes and Allen–Feldman diffusivities of our DFT code, with the cells pooled. A participation ratio is 1 where all atoms share a mode's energy equally.", "known_error": "They weren't checked against measurements. In four cells of various glasses, VASP's wavenumbers agreed within about 5 cm⁻¹ (root mean square). So small a cell describes the lowest band poorly, and overstates a localised mode's participation ratio.", "columns": ["per cent of the modes", "their mean diffusivity in mm²/s", "per cent of the conductivity at 300 K", "their mean participation ratio at Γ", "per cent of the infrared intensity at Γ, by the Born charges of every cell"], "by_wavenumber_per_cm": {"0 to 50": [2.1, 0.765, 6.9, 0.2, 0.2], "50 to 100": [10.9, 0.438, 20.2, 0.33, 1.2], "100 to 150": [14.1, 0.384, 22.5, 0.35, 2.0], "150 to 200": [9.8, 0.361, 14.3, 0.38, 3.4], "200 to 250": [8.5, 0.268, 8.9, 0.37, 4.2], "250 to 300": [6.5, 0.162, 3.9, 0.31, 5.8], "300 to 350": [6.2, 0.149, 3.2, 0.23, 12.6], "350 to 400": [6.0, 0.193, 3.8, 0.22, 18.5], "400 to 450": [6.2, 0.205, 3.9, 0.21, 16.3], "450 to 500": [6.5, 0.222, 4.1, 0.23, 13.2], "500 to 550": [6.6, 0.199, 3.4, 0.23, 8.1], "550 to 600": [6.2, 0.173, 2.5, 0.19, 5.3], "600 to 650": [5.1, 0.138, 1.5, 0.15, 4.3], "650 to 700": [3.4, 0.082, 0.5, 0.08, 2.9], "700 to 750": [1.7, 0.034, 0.1, 0.04, 1.5], "750 to 800": [0.2, 0.021, 0.0, 0.02, 0.4], "800 to 850": [0.1, 0.007, 0.0, 0.01, 0.1], "850 to 900": [0.1, 0.003, 0.0, 0.01, 0.1]}}, "dielectric_response": {"method": "Perturbation theory in r²SCAN+rVV10 by our DFT code, on a shifted 2×2×2 mesh, with the ions' part from the harmonic modes at Γ. One soft mode can dominate that part in a cell, so these are medians over every cell.", "known_error": "These weren't themselves checked against measurements. In 356 oxide cells both constants were a median 2% above those of a method in VASP, whose static constant erred by about 25% against measured oxides. That one was 1.6 to 1.8 times too high for five of nine films with much La or Zr, and only 0.4 to 0.6 of the four highest measured constants, those of Nb₂O₅, SrTa₂O₆, LaLuO₃ and a bismuth borate.", "electronic_dielectric_constant": 4.25, "static_dielectric_constant": 12.9, "mean_born_charges_e": {"Ga": 2.84, "In": 3.16, "O": -2.06, "Zn": 2.09}}, "run_times": ["r²SCAN+rVV10 relaxation, perturbation theory with a field and Allen–Feldman sums in our DFT code, 6 runs (97 to 104 atoms): 654 to 868 s each on 16 vCPUs (AMD EPYC)."]}